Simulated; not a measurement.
{"formula": "Sr2Zn2Ga", "space_group": "C2/c", "property": "orbital make-up of the electronic states", "method": {"name": "r²SCAN, with Löwdin's projections of the states", "program": "our DFT code", "known_error": "In our tests on 61 crystals, our DFT code and VASP agreed within 0.05 eV on a centre and 1 point on a share nine times in ten, but another choice of orbitals often changes a share by 10 to 60% of itself, and typically moves a centre by 0.1 eV, or by 0.3 for an early metal's d and 0.7 for a metal's p."}, "notes": ["Our DFT code projects the states on free atoms' orbitals, made orthogonal by Löwdin's method, and our own script averages over energy, so counts and shares are approximate.", "A shell's centre is the mean energy of the middle 80% of its filled states, over all its element's atoms, and its marks are the means around their 10% and 90% points. Its count includes its share of the bonds, so a formally empty shell has one too.", "In our tests against measurement (in arXiv:1505.05245 and arXiv:2007.11150), r²SCAN put the d states of Zn and Cd 1.6 to 3.2 eV too high.", "Energies are from the Fermi level, and states are counted down to −17 eV. A shell may have gaps between its marks, so its centre is a mean and needn't be a level. Weight in a distant band can pull a mark far out, and the centre too.", "Densities of states are of both spins, and are converged to about 5%, except beside narrow peaks and in dips. Those at the Fermi level are averaged over about 0.1 eV, so beside a steep edge they take in its tail.", "The rest of the states lies in shells that aren't named, such as most elements' outer s, or in no orbital, as between the atoms. Most metals' empty p shells aren't projected on, so their neighbours' counts and shares take in part of that weight.", "The empty d shell of Sr is projected on for the shares, and not for the counts.", "The d shell of Sr is wide enough to take in part of the neighbours' states, so its weight at the Fermi level can be too high."], "structure": {"cell": {"a": 10.146, "b": 6.144, "c": 8.411, "beta": 101.36}, "sites": [["Sr", "8f", 0.1519, 0.1254, 0.1537], ["Zn", "8f", 0.1298, 0.3676, 0.5012], ["Ga", "4e", 0, 0.614, 0.25]], "relaxed_in": "r²SCAN", "starting_structure": "a calculated one from the Alexandria database"}, "values": {"filled_shells": {"Zn 3d": {"electrons_per_atom": 10.0, "centre_eV": -7.36, "lower_mark_eV": -7.6, "upper_mark_eV": -7.2}, "Ga 4s": {"electrons_per_atom": 1.7, "centre_eV": -5.98, "lower_mark_eV": -7.9, "upper_mark_eV": -2.5}, "Ga 4p": {"electrons_per_atom": 3.6, "centre_eV": -1.79, "lower_mark_eV": -4.9, "upper_mark_eV": -0.4}}, "states_at_the_fermi_level_per_eV_per_atom": 0.48, "mean_states_per_eV_per_atom_in_ranges_from_the_fermi_level": {"−1.5 to 0 eV": 0.53, "−0.3 to 0 eV": 0.62, "0 to 0.3 eV": 0.4, "0 to 1.5 eV": 0.58}, "shares_at_the_fermi_level_percent": {"Sr 4d": 49, "Ga 4p": 19, "Ga 4s": 1, "Zn 3d": 1, "the rest": 30}, "states_at_the_fermi_level_per_eV_per_atom_of_its_element": {"Sr 4d": 0.6, "Zn 3d": 0.007, "Ga 4s": 0.03, "Ga 4p": 0.47}}, "ground_state": {"method": "r²SCAN", "program": "our DFT code", "energy_above_hull_meV_per_atom": 41, "magnetic_order": "none"}, "notes_on_the_results": {"notes": ["Within 1.5 eV of the Fermi level the density of states, per eV and atom and averaged over about 0.1 eV, is highest (0.90) at +1.00 eV. Within 1.5 eV of the Fermi level it is lowest (0.38) at the lower end of that range.", "The remaining notes are on the crystal's structure and ground state.", "Another structure of this formula, one from Alexandria in space group C2/m, lies 19 meV per atom below the crystal."]}, "run_times": {"this_property": ["Our DFT code, r²SCAN single point with density of states, 2 runs (10 atoms, 245 k-points, 1,352-point k-mesh for the density of states): 77 to 82 s each on 16 vCPUs (Intel Xeon).", "Of these, the runs added for the analysis of the shells (methods run: r²SCAN) used 21 vCPU-minutes.", "Of these, the runs added for the analysis of the Fermi level (methods run: r²SCAN) used 22 vCPU-minutes.", "A calculation may also rest on runs that weren't added for it."]}}